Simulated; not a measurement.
{"material": "amorphous Zr₀.₆Ta₀.₄O₂.₂ on GaAs", "family": "amorphous insulators on silicon, germanium and other cubic channels", "design": {"channel": "GaAs", "host": "Zr", "guest": "Ta", "share": 0.4, "nitrogen": 0}, "what": "one periodic stack of amorphous Zr₀.₆Ta₀.₄O₂.₂ and GaAs(001), with two interfaces", "formula": "Ga48Ta16Zr24As40O100", "method": "A stack is periodic, with two abrupt interfaces on GaAs(001), and has no native oxide, interlayer, hydrogen or fixed charge. Both of the channel's faces end in Ga. The insulator has just enough extra anions to take the electrons of the faces' cut bonds. The insulator was melted and quenched between the faces by the learned potential PET-MAD, with every mass set to 25 u, under restraints that keep the channel whole, its back bonds free of anions, the anions apart and the film unpolarised. Then r²SCAN relaxed it for up to about eight steps at one k-point, with the channel's inner planes held, and lined up the two sides by the potentials at their atoms. The insulator's edges are medians over 6 cells of the glass alone, which PET-MAD quenched and r²SCAN relaxed. They are from PBE0 with 1/ε∞ of exact exchange, in one snapshot of PET-MAD's zero-point and 300 K vibrations. The channel's edges are HSE06's at r²SCAN's lattice, with the valence edge raised as spin–orbit coupling raises r²SCAN's. The code is our DFT code, but for the channel's lattice and spin–orbit shift and the glass's ε∞, which are VASP's.", "check_against_measurements": {"summary": "This method failed its check, against internal photoemission from one group on 12 channels and photoemission from seven groups on silicon. Between channels, a change in the insulator's conduction edge over the channel's valence edge was 0.68 eV off (root mean square), where 0.5 was allowed and predicting no change gives 0.70. A change of insulator was 0.69 eV off for electrons, against 0.64, and 0.87 for holes, against 0.92. Without silica, both were about twice as far off as predicting no change. Against internal photoemission, the conduction edges of insulators other than silica lay 0.5 eV too low on silicon, on average, and 0.5 eV too high on germanium. Barriers for holes were 0.7 eV too high on average, and Al₂O₃'s and HfO₂'s on silicon 0.9 to 2.3 eV too high. Nine of the alloy channels weren't compared, SiGe among them. The channel's gap, which the barrier for electrons subtracts, is unchecked, as are the density, the permittivity and the bonds.", "properties": {}}, "caveats": ["The potential feels no long-range field, and it sets where the ions near the interface end up, and so the interface's dipole. Melting eight pairs again in r²SCAN moved their mean barriers by up to 0.7 eV, and the standard errors leave that out.", "A stack has a gap if r²SCAN gives it over 0.3 eV at its one k-point. The others are averaged in, and the mean is unsound if they are the majority.", "By our own rule, a cell is partly crystallised if its cations' strongest Bragg peak is over half a perfect crystal's. Glassy ones have 0.15 to 0.4 of it, and some lie between.", "The hybrid's gaps of these glasses can miss those of real films by about 2 eV either way. Silica's is 9.9 eV against a measured 8.9 (Afanas'ev and Stesmans, 2000)."], "this_stack": {"electron_barrier_ev": 1.278, "hole_barrier_ev": 2.977, "r2scan_gap_at_one_k_point_ev": 1.813}, "mean_of_all_stacks": {"electron_barrier_ev": 1.316, "hole_barrier_ev": 2.94, "percent_with_a_gap": 100.0}, "partly_crystallised": false, "strongest_bragg_peak_of_the_cations": 0.192, "mean_atom_of_the_channel_faces": {"bonds_to_insulator_anions": 2.0, "bonds_to_insulator_cations": 0.062, "bonds_along_the_face": 0.0, "share_with_under_four_bonds": 0.062}, "largest_force_left_ev_angstrom": 0.1, "quench_ps": 13.8, "structure_from_learned_potential": {"lattice_angstrom": [[11.336, 0.0, 0.0], [0.0, 11.336, 0.0], [0.0, 0.0, 32.116]], "sites_fractional": [["Ga", 0.9988, 0.003, 0.4396], ["Ga", 0.2735, 0.258, 0.4364], ["Ga", 0.9869, 0.4818, 0.4308], ["Ga", 0.2755, 0.7838, 0.4365], ["Ga", 0.488, 0.9845, 0.4452], ["Ga", 0.7679, 0.279, 0.4427], ["Ga", 0.4641, 0.4889, 0.4485], ["Ga", 0.8025, 0.7863, 0.4492], ["As", 0.1337, 0.3712, 0.3939], ["As", 0.3806, 0.1147, 0.3963], ["As", 0.1256, 0.8814, 0.3949], ["As", 0.3825, 0.6318, 0.3982], ["As", 0.6233, 0.3872, 0.401], ["As", 0.873, 0.1324, 0.3984], ["As", 0.638, 0.876, 0.4043], ["As", 0.8764, 0.636, 0.3976], ["Ga", 0.0005, 0.2483, 0.3524], ["Ga", 0.251, 0.0017, 0.3515], ["Ga", 0.0043, 0.7523, 0.3522], ["Ga", 0.2554, 0.5063, 0.3526], ["Ga", 0.5068, 0.253, 0.3555], ["Ga", 0.75, 0.0036, 0.3549], ["Ga", 0.5111, 0.7538, 0.355], ["Ga", 0.7473, 0.5021, 0.3544], ["As", 0.125, 0.125, 0.3089], ["As", 0.375, 0.375, 0.3089], ["As", 0.125, 0.625, 0.3089], ["As", 0.375, 0.875, 0.3089], ["As", 0.625, 0.125, 0.3089], ["As", 0.875, 0.375, 0.3089], ["As", 0.625, 0.625, 0.3089], ["As", 0.875, 0.875, 0.3089], ["Ga", 0.0, 0.0, 0.2647], ["Ga", 0.25, 0.25, 0.2647], ["Ga", 0.0, 0.5, 0.2647], ["Ga", 0.25, 0.75, 0.2647], ["Ga", 0.5, 0.0, 0.2647], ["Ga", 0.75, 0.25, 0.2647], ["Ga", 0.5, 0.5, 0.2647], ["Ga", 0.75, 0.75, 0.2647], ["As", 0.125, 0.375, 0.2206], ["As", 0.375, 0.125, 0.2206], ["As", 0.125, 0.875, 0.2206], ["As", 0.375, 0.625, 0.2206], ["As", 0.625, 0.375, 0.2206], ["As", 0.875, 0.125, 0.2206], ["As", 0.625, 0.875, 0.2206], ["As", 0.875, 0.625, 0.2206], ["Ga", 0.0, 0.25, 0.1765], ["Ga", 0.25, 0.0, 0.1765], ["Ga", 0.0, 0.75, 0.1765], ["Ga", 0.25, 0.5, 0.1765], ["Ga", 0.5, 0.25, 0.1765], ["Ga", 0.75, 0.0, 0.1765], ["Ga", 0.5, 0.75, 0.1765], ["Ga", 0.75, 0.5, 0.1765], ["As", 0.125, 0.125, 0.1324], ["As", 0.375, 0.375, 0.1324], ["As", 0.125, 0.625, 0.1324], ["As", 0.375, 0.875, 0.1324], ["As", 0.625, 0.125, 0.1324], ["As", 0.875, 0.375, 0.1324], ["As", 0.625, 0.625, 0.1324], ["As", 0.875, 0.875, 0.1324], ["Ga", 0.9912, 0.0082, 0.0897], ["Ga", 0.2445, 0.26, 0.0877], ["Ga", 0.0013, 0.4931, 0.0857], ["Ga", 0.2525, 0.7494, 0.0902], ["Ga", 0.5063, 0.9962, 0.0888], ["Ga", 0.7535, 0.2507, 0.0857], ["Ga", 0.4951, 0.5071, 0.0856], ["Ga", 0.7404, 0.7532, 0.0869], ["As", 0.1297, 0.3779, 0.036], ["As", 0.3771, 0.1275, 0.0513], ["As", 0.1186, 0.8751, 0.0539], ["As", 0.3696, 0.6423, 0.0392], ["As", 0.6187, 0.3748, 0.0414], ["As", 0.8831, 0.1289, 0.0391], ["As", 0.6163, 0.8755, 0.0379], ["As", 0.87, 0.6265, 0.0454], ["Ga", 0.0528, 0.2039, 0.993], ["Ga", 0.2467, 0.9982, 0.0152], ["Ga", 0.0002, 0.7598, 0.0068], ["Ga", 0.2102, 0.5635, 0.9954], ["Ga", 0.4964, 0.2322, 0.0022], ["Ga", 0.7724, 0.98, 0.9991], ["Ga", 0.4451, 0.8012, 0.9899], ["Ga", 0.7468, 0.5042, 0.0022], ["O", 0.7927, 0.7481, 0.5051], ["Zr", 0.142, 0.1307, 0.527], ["Zr", 0.8384, 0.5035, 0.6251], ["Zr", 0.4828, 0.1905, 0.7055], ["O", 0.7414, 0.9997, 0.5367], ["O", 0.8457, 0.7679, 0.7115], ["O", 0.5225, 0.327, 0.7425], ["O", 0.8594, 0.9278, 0.8598], ["Zr", 0.0913, 0.7117, 0.6069], ["Ta", 0.608, 0.4867, 0.5552], ["O", 0.8839, 0.3837, 0.4619], ["O", 0.7532, 0.1894, 0.5868], ["O", 0.6453, 0.1481, 0.6751], ["O", 0.0392, 0.5295, 0.4824], ["O", 0.5987, 0.13, 0.9773], ["Ta", 0.0033, 0.7191, 0.7266], ["O", 0.5802, 0.9442, 0.8727], ["O", 0.099, 0.8475, 0.7411], ["O", 0.4647, 0.4042, 0.8823], ["O", 0.124, 0.2458, 0.7956], ["O", 0.1993, 0.1161, 0.8769], ["O", 0.5136, 0.6752, 0.8536], ["O", 0.0197, 0.8109, 0.6661], ["O", 0.8979, 0.0657, 0.7807], ["O", 0.3639, 0.3242, 0.8089], ["O", 0.6076, 0.6446, 0.5581], ["Zr", 0.2328, 0.9913, 0.9209], ["O", 0.367, 0.4995, 0.6926], ["O", 0.1692, 0.0928, 0.9763], ["Ta", 0.5854, 0.0684, 0.9222], ["O", 0.4968, 0.0565, 0.7447], ["O", 0.8464, 0.7306, 0.9279], ["Ta", 0.8401, 0.5827, 0.9027], ["O", 0.4726, 0.6495, 0.63], ["Zr", 0.2587, 0.1559, 0.8216], ["O", 0.0298, 0.2856, 0.5445], ["Ta", 0.3857, 0.41, 0.7596], ["O", 0.9078, 0.8843, 0.986], ["O", 0.9049, 0.9062, 0.4724], ["O", 0.3979, 0.3013, 0.9634], ["O", 0.9698, 0.6632, 0.8657], ["O", 0.5515, 0.094, 0.5906], ["O", 0.2102, 0.3499, 0.8945], ["O", 0.2098, 0.7453, 0.4864], ["O", 0.9481, 0.4561, 0.9018], ["O", 0.0329, 0.5353, 0.5604], ["Zr", 0.1285, 0.3797, 0.596], ["Zr", 0.4326, 0.2358, 0.603], ["O", 0.5197, 0.2628, 0.5421], ["O", 0.3134, 0.8621, 0.8835], ["O", 0.7041, 0.6995, 0.6542], ["Zr", 0.366, 0.3608, 0.5196], ["O", 0.4609, 0.8442, 0.565], ["O", 0.7336, 0.5868, 0.8591], ["O", 0.6452, 0.9124, 0.6405], ["O", 0.1434, 0.6467, 0.701], ["Ta", 0.4709, 0.818, 0.8803], ["O", 0.2369, 0.2562, 0.4923], ["Ta", 0.6856, 0.0707, 0.6281], ["O", 0.5431, 0.472, 0.5014], ["O", 0.231, 0.0059, 0.7925], ["O", 0.3016, 0.5378, 0.9471], ["O", 0.2221, 0.4696, 0.7513], ["Zr", 0.5344, 0.2787, 0.8416], ["Zr", 0.1807, 0.5868, 0.5161], ["O", 0.935, 0.3641, 0.6105], ["O", 0.6131, 0.2024, 0.8915], ["Zr", 0.9347, 0.4271, 0.524], ["Ta", 0.1996, 0.4879, 0.6869], ["Ta", 0.6376, 0.135, 0.5303], ["Ta", 0.0455, 0.6291, 0.8172], ["O", 0.9134, 0.6633, 0.6206], ["O", 0.691, 0.9042, 0.7873], ["O", 0.317, 0.8451, 0.7207], ["Ta", 0.1864, 0.8738, 0.6858], ["O", 0.0963, 0.3554, 0.7011], ["O", 0.0031, 0.2396, 0.941], ["O", 0.4985, 0.323, 0.6537], ["O", 0.1002, 0.0848, 0.4711], ["O", 0.2386, 0.451, 0.5532], ["Ta", 0.3453, 0.3991, 0.9216], ["O", 0.6604, 0.4765, 0.6188], ["O", 0.5435, 0.0622, 0.4913], ["O", 0.1876, 0.7089, 0.8101], ["O", 0.381, 0.8792, 0.4686], ["O", 0.241, 0.9932, 0.5434], ["O", 0.7772, 0.4608, 0.5497], ["Ta", 0.6048, 0.5724, 0.8172], ["Zr", 0.0575, 0.3811, 0.767], ["Zr", 0.0335, 0.3124, 0.8888], ["O", 0.9914, 0.8206, 0.5673], ["O", 0.2227, 0.816, 0.6332], ["O", 0.5892, 0.5265, 0.6975], ["Zr", 0.9326, 0.1644, 0.5955], ["O", 0.9985, 0.5696, 0.7578], ["O", 0.9074, 0.2304, 0.8523], ["Zr", 0.2072, 0.2034, 0.675], ["O", 0.7446, 0.9896, 0.9404], ["O", 0.2202, 0.7082, 0.5621], ["O", 0.1282, 0.5388, 0.6333], ["O", 0.4609, 0.5421, 0.7834], ["Zr", 0.8356, 0.8185, 0.6427], ["O", 0.4371, 0.8643, 0.8101], ["O", 0.8835, 0.3231, 0.7681], ["O", 0.2533, 0.3616, 0.6431], ["O", 0.6913, 0.6341, 0.7736], ["O", 0.3174, 0.8984, 0.9765], ["O", 0.7623, 0.8156, 0.5833], ["O", 0.6334, 0.4099, 0.8186], ["O", 0.3243, 0.5217, 0.4869], ["O", 0.8545, 0.0216, 0.6315], ["Zr", 0.8543, 0.903, 0.8016], ["O", 0.4111, 0.3349, 0.4541], ["Zr", 0.9009, 0.8943, 0.9197], ["O", 0.0724, 0.9214, 0.9176], ["Ta", 0.5023, 0.4956, 0.6505], ["O", 0.9801, 0.0579, 0.5508], ["O", 0.7507, 0.5143, 0.947], ["O", 0.67, 0.1678, 0.8083], ["Zr", 0.7298, 0.6189, 0.7113], ["O", 0.0659, 0.465, 0.825], ["O", 0.4628, 0.4345, 0.5849], ["O", 0.9485, 0.7553, 0.7871], ["O", 0.3664, 0.1395, 0.6538], ["O", 0.5024, 0.7827, 0.9361], ["Ta", 0.8572, 0.8736, 0.5366], ["Zr", 0.2795, 0.8463, 0.7825], ["O", 0.8468, 0.5121, 0.6871], ["Zr", 0.5493, 0.003, 0.7995], ["O", 0.0929, 0.2014, 0.6225], ["Ta", 0.8337, 0.2022, 0.8025], ["O", 0.4414, 0.1254, 0.8304], ["O", 0.0905, 0.6559, 0.9782], ["O", 0.3145, 0.2589, 0.7233], ["O", 0.2852, 0.241, 0.5689], ["Zr", 0.576, 0.7713, 0.6026], ["O", 0.7312, 0.2276, 0.4959], ["Zr", 0.3142, 0.8459, 0.5319], ["O", 0.1614, 0.033, 0.6846], ["O", 0.4245, 0.0528, 0.9236]]}, "structure_after_r2scan": {"lattice_angstrom": [[11.336, 0.0, 0.0], [0.0, 11.336, 0.0], [0.0, 0.0, 32.116]], "sites_fractional": [["Ga", 0.9906, 0.9911, 0.4423], ["Ga", 0.2675, 0.2532, 0.4376], ["Ga", 0.9807, 0.4772, 0.4321], ["Ga", 0.2718, 0.777, 0.4367], ["Ga", 0.4814, 0.9802, 0.4465], ["Ga", 0.765, 0.2709, 0.4428], ["Ga", 0.4598, 0.4806, 0.4499], ["Ga", 0.7902, 0.7758, 0.4474], ["As", 0.1299, 0.3692, 0.3951], ["As", 0.3767, 0.1116, 0.3972], ["As", 0.122, 0.8775, 0.3962], ["As", 0.3804, 0.6258, 0.3991], ["As", 0.6206, 0.3829, 0.402], ["As", 0.8722, 0.126, 0.3995], ["As", 0.6321, 0.8741, 0.4043], ["As", 0.8729, 0.6306, 0.3973], ["Ga", 0.9983, 0.2454, 0.3529], ["Ga", 0.2475, 0.9987, 0.352], ["Ga", 0.002, 0.7497, 0.3524], ["Ga", 0.2523, 0.5032, 0.353], ["Ga", 0.5037, 0.2503, 0.3557], ["Ga", 0.7478, 0.0009, 0.3548], ["Ga", 0.5073, 0.751, 0.3551], ["Ga", 0.7442, 0.4983, 0.3542], ["As", 0.125, 0.125, 0.3089], ["As", 0.375, 0.375, 0.3089], ["As", 0.125, 0.625, 0.3089], ["As", 0.375, 0.875, 0.3089], ["As", 0.625, 0.125, 0.3089], ["As", 0.875, 0.375, 0.3089], ["As", 0.625, 0.625, 0.3089], ["As", 0.875, 0.875, 0.3089], ["Ga", 0.0, 0.0, 0.2647], ["Ga", 0.25, 0.25, 0.2647], ["Ga", 0.0, 0.5, 0.2647], ["Ga", 0.25, 0.75, 0.2647], ["Ga", 0.5, 0.0, 0.2647], ["Ga", 0.75, 0.25, 0.2647], ["Ga", 0.5, 0.5, 0.2647], ["Ga", 0.75, 0.75, 0.2647], ["As", 0.125, 0.375, 0.2206], ["As", 0.375, 0.125, 0.2206], ["As", 0.125, 0.875, 0.2206], ["As", 0.375, 0.625, 0.2206], ["As", 0.625, 0.375, 0.2206], ["As", 0.875, 0.125, 0.2206], ["As", 0.625, 0.875, 0.2206], ["As", 0.875, 0.625, 0.2206], ["Ga", 0.0, 0.25, 0.1765], ["Ga", 0.25, 0.0, 0.1765], ["Ga", 0.0, 0.75, 0.1765], ["Ga", 0.25, 0.5, 0.1765], ["Ga", 0.5, 0.25, 0.1765], ["Ga", 0.75, 0.0, 0.1765], ["Ga", 0.5, 0.75, 0.1765], ["Ga", 0.75, 0.5, 0.1765], ["As", 0.125, 0.125, 0.1324], ["As", 0.375, 0.375, 0.1324], ["As", 0.125, 0.625, 0.1324], ["As", 0.375, 0.875, 0.1324], ["As", 0.625, 0.125, 0.1324], ["As", 0.875, 0.375, 0.1324], ["As", 0.625, 0.625, 0.1324], ["As", 0.875, 0.875, 0.1324], ["Ga", 0.9905, 0.0088, 0.0891], ["Ga", 0.2452, 0.2595, 0.0867], ["Ga", 0.0034, 0.4912, 0.0854], ["Ga", 0.2541, 0.7468, 0.09], ["Ga", 0.5067, 0.9967, 0.0879], ["Ga", 0.7549, 0.2468, 0.0853], ["Ga", 0.4944, 0.5054, 0.0863], ["Ga", 0.7405, 0.7528, 0.0869], ["As", 0.1294, 0.3742, 0.0337], ["As", 0.3769, 0.127, 0.0491], ["As", 0.1168, 0.8716, 0.0546], ["As", 0.3706, 0.6361, 0.039], ["As", 0.6138, 0.3684, 0.0428], ["As", 0.8835, 0.1257, 0.0361], ["As", 0.6172, 0.8731, 0.0373], ["As", 0.8717, 0.6261, 0.0458], ["Ga", 0.0543, 0.1985, 0.9879], ["Ga", 0.2455, 0.9927, 0.0158], ["Ga", 0.0035, 0.7565, 0.0061], ["Ga", 0.2119, 0.5573, 0.9938], ["Ga", 0.4967, 0.2308, 0.999], ["Ga", 0.7764, 0.9702, 0.9967], ["Ga", 0.4465, 0.7936, 0.9903], ["Ga", 0.7472, 0.4952, 0.007], ["O", 0.7701, 0.7283, 0.5028], ["Zr", 0.1364, 0.1239, 0.5296], ["Zr", 0.8218, 0.4924, 0.6291], ["Zr", 0.4676, 0.1718, 0.7075], ["O", 0.7371, 0.9869, 0.5379], ["O", 0.8295, 0.7571, 0.7126], ["O", 0.5105, 0.3043, 0.7463], ["O", 0.8522, 0.9325, 0.8625], ["Zr", 0.0761, 0.7005, 0.6067], ["Ta", 0.5975, 0.4617, 0.5577], ["O", 0.8772, 0.3784, 0.4632], ["O", 0.7433, 0.1749, 0.5886], ["O", 0.628, 0.1289, 0.6764], ["O", 0.0301, 0.5253, 0.4843], ["O", 0.6014, 0.1276, 0.9757], ["Ta", 0.9875, 0.7188, 0.73], ["O", 0.5759, 0.9332, 0.8703], ["O", 0.0839, 0.8486, 0.7415], ["O", 0.474, 0.4144, 0.8752], ["O", 0.1013, 0.2634, 0.8145], ["O", 0.2029, 0.0949, 0.8803], ["O", 0.5221, 0.6653, 0.8538], ["O", 0.0047, 0.8015, 0.6678], ["O", 0.8722, 0.1024, 0.7898], ["O", 0.3479, 0.3101, 0.8104], ["O", 0.5931, 0.6202, 0.563], ["Zr", 0.2292, 0.9674, 0.9225], ["O", 0.355, 0.4847, 0.6985], ["O", 0.1657, 0.0795, 0.9752], ["Ta", 0.5858, 0.0552, 0.9226], ["O", 0.4778, 0.0375, 0.7458], ["O", 0.8239, 0.7079, 0.9377], ["Ta", 0.8356, 0.5651, 0.9101], ["O", 0.4548, 0.632, 0.6339], ["Zr", 0.2442, 0.1508, 0.8259], ["O", 0.0188, 0.2844, 0.5474], ["Ta", 0.3745, 0.3947, 0.7609], ["O", 0.9124, 0.8789, 0.9826], ["O", 0.8929, 0.8902, 0.4733], ["O", 0.4089, 0.3005, 0.9569], ["O", 0.9473, 0.6901, 0.8723], ["O", 0.5412, 0.0797, 0.5912], ["O", 0.2217, 0.341, 0.8908], ["O", 0.2054, 0.735, 0.4864], ["O", 0.971, 0.4716, 0.9094], ["O", 0.0233, 0.5298, 0.5628], ["Zr", 0.1151, 0.3791, 0.5987], ["Zr", 0.4275, 0.224, 0.6042], ["O", 0.5268, 0.2616, 0.5458], ["O", 0.3106, 0.841, 0.8854], ["O", 0.6903, 0.6815, 0.6563], ["Zr", 0.3567, 0.3535, 0.5212], ["O", 0.4494, 0.8265, 0.5667], ["O", 0.7343, 0.5534, 0.8645], ["O", 0.6349, 0.8951, 0.6409], ["O", 0.1242, 0.6371, 0.7063], ["Ta", 0.4698, 0.8062, 0.8808], ["O", 0.2278, 0.2506, 0.4936], ["Ta", 0.6734, 0.0544, 0.6292], ["O", 0.5355, 0.462, 0.5036], ["O", 0.211, 0.0074, 0.7929], ["O", 0.3033, 0.532, 0.9451], ["O", 0.2117, 0.4629, 0.7567], ["Zr", 0.5224, 0.262, 0.8394], ["Zr", 0.1738, 0.5789, 0.5167], ["O", 0.9242, 0.3576, 0.6161], ["O", 0.594, 0.1913, 0.8906], ["Zr", 0.925, 0.4215, 0.525], ["Ta", 0.1855, 0.4808, 0.6909], ["Ta", 0.6354, 0.1257, 0.5314], ["Ta", 0.0226, 0.6497, 0.8231], ["O", 0.8991, 0.6511, 0.6227], ["O", 0.6887, 0.9045, 0.787], ["O", 0.2994, 0.8395, 0.7211], ["Ta", 0.1697, 0.8678, 0.6855], ["O", 0.0838, 0.3541, 0.7072], ["O", 0.0154, 0.2403, 0.9351], ["O", 0.4817, 0.3093, 0.6576], ["O", 0.0869, 0.0751, 0.4752], ["O", 0.2275, 0.4414, 0.555], ["Ta", 0.3543, 0.4012, 0.9166], ["O", 0.6459, 0.4553, 0.6228], ["O", 0.5348, 0.0557, 0.4939], ["O", 0.167, 0.7209, 0.8143], ["O", 0.3756, 0.8726, 0.4695], ["O", 0.2358, 0.9848, 0.5443], ["O", 0.7689, 0.4461, 0.5539], ["Ta", 0.6051, 0.5428, 0.8237], ["Zr", 0.0466, 0.3907, 0.7756], ["Zr", 0.0365, 0.3256, 0.8842], ["O", 0.973, 0.8058, 0.5663], ["O", 0.2063, 0.8046, 0.6339], ["O", 0.5766, 0.5122, 0.7016], ["Zr", 0.9238, 0.1571, 0.5999], ["O", 0.98, 0.5768, 0.7652], ["O", 0.8762, 0.2711, 0.8564], ["Zr", 0.1947, 0.197, 0.6769], ["O", 0.7383, 0.9698, 0.9392], ["O", 0.2065, 0.7017, 0.5625], ["O", 0.1183, 0.5357, 0.6367], ["O", 0.4635, 0.5087, 0.7896], ["Zr", 0.8193, 0.804, 0.6443], ["O", 0.4225, 0.8539, 0.8107], ["O", 0.8748, 0.3411, 0.7702], ["O", 0.2383, 0.3584, 0.647], ["O", 0.6839, 0.6091, 0.7798], ["O", 0.3132, 0.8846, 0.979], ["O", 0.7453, 0.794, 0.5837], ["O", 0.6579, 0.3743, 0.8185], ["O", 0.3177, 0.5128, 0.4889], ["O", 0.8417, 0.0086, 0.6343], ["Zr", 0.8479, 0.9314, 0.8037], ["O", 0.4051, 0.3272, 0.4567], ["Zr", 0.9008, 0.8598, 0.917], ["O", 0.0711, 0.8943, 0.9171], ["Ta", 0.4907, 0.4799, 0.6543], ["O", 0.9839, 0.0576, 0.5574], ["O", 0.7535, 0.4809, 0.9517], ["O", 0.646, 0.1517, 0.8089], ["Zr", 0.7156, 0.6074, 0.7158], ["O", 0.0483, 0.485, 0.8316], ["O", 0.4491, 0.4187, 0.5882], ["O", 0.9336, 0.7714, 0.7895], ["O", 0.3508, 0.1308, 0.6554], ["O", 0.5026, 0.7695, 0.9363], ["Ta", 0.8352, 0.848, 0.5361], ["Zr", 0.265, 0.8486, 0.7831], ["O", 0.8312, 0.503, 0.6912], ["Zr", 0.5402, 0.9916, 0.8009], ["O", 0.0844, 0.2013, 0.6251], ["Ta", 0.7976, 0.2429, 0.8079], ["O", 0.4246, 0.1116, 0.8316], ["O", 0.0943, 0.6532, 0.9776], ["O", 0.2994, 0.2451, 0.7269], ["O", 0.2834, 0.2291, 0.57], ["Zr", 0.5602, 0.7502, 0.6047], ["O", 0.7276, 0.2137, 0.4957], ["Zr", 0.3059, 0.837, 0.5318], ["O", 0.1428, 0.027, 0.684], ["O", 0.4287, 0.0227, 0.9262]]}, "definitions": "The barrier for holes is the channel's valence edge less the insulator's, and that for electrons is the insulator's conduction edge less the channel's. By our own rule, the glass's valence edge passes over one filled level for every 20 anions, which in oxides usually puts it 0.2 to 0.7 eV under the highest, and with nitrogen can put it further. Its conduction edge passes over up to as many empty levels that are spread over fewer than ten atoms.", "run_times": ["r²SCAN and HSE06 on the channel's crystal in our DFT code (8 atoms): 46 s on 16 vCPUs (Intel Xeon).", "melt, quench and vibrations of the glass with PET-MAD, 6 runs (96 atoms): 2,016 to 2,925 s each on 4 vCPUs (AMD EPYC).", "r²SCAN relaxation of the glass in our DFT code, 6 runs (96 atoms): 234 to 653 s each on 16 vCPUs (AMD EPYC, Intel Xeon).", "levels of the glass in our DFT code, once with HSE06 and twice with dielectric-dependent PBE0, 6 runs (96 atoms): 194 to 673 s each on 16 vCPUs (AMD EPYC, Intel Xeon).", "melt and quench of the insulator on the channel with PET-MAD, 10 runs (228 atoms): 960 to 3,645 s each on 16 vCPUs (AMD EPYC).", "r²SCAN relaxation of the stack in our DFT code, 10 runs (228 atoms): 246 to 506 s each on 16 vCPUs (AMD EPYC, Intel Xeon)."]}